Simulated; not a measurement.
{"formula": "V2Pd9Ga", "space_group": "P4/mmm", "property": "magnetocrystalline anisotropy and orbital moments", "method": {"name": "r²SCAN with spin–orbit coupling, in the projected form, by second variation, summed by tetrahedra", "program": "dft", "known_error": "On 20 ferromagnetic metals in our tests, given their measured structures and orders, it had the measured easy direction for 16 and the anisotropy constant within a factor of two for 10, but another order can reverse its sign. r²SCAN has no unique form for spins that can tilt. On 60 random magnets with small cells, in the DFT code but with smearing, older PAW data and coarser k-meshes, the spin–orbit part in its multicollinear form, which we trust less, differed from the projected form's by a median of 21%, and had the other sign for 6. In the projected form, second variation came within 10% of self-consistent runs for 56 of the 58 of those that had both."}, "notes": ["The anisotropy is for 0 K, and includes the dipolar energy. We haven't tested the orbital moments against measurements.", "The remaining notes are on the crystal's structure and ground state.", "r²SCAN can give a metal moments that are too large, or that the real one lacks, and can choose the wrong order."], "structure": {"cell": {"a": 3.864, "c": 11.707}, "sites": [["V", "2g", 0, 0, 0.3291], ["Pd", "1c", 0.5, 0.5, 0], ["Pd", "2e", 0, 0.5, 0.5], ["Pd", "2h", 0.5, 0.5, 0.3344], ["Pd", "4i", 0, 0.5, 0.1694], ["Ga", "1a", 0, 0, 0]], "relaxed_in": "r²SCAN", "starting_structure": "a calculated one from the Alexandria database"}, "values": {"anisotropy_constant_MJ_per_m3": -0.16, "anisotropy_energy_meV_per_magnetic_atom": -0.085, "easy_plane_at_right_angles_to": "c", "direction_is_clear_of_the_k_point_error": true, "orbital_moments_μB": {"spins along c": {"V": 0.002}, "spins along a": {"V": 0.007}}}, "ground_state": {"method": "r²SCAN", "program": "dft", "energy_above_hull_meV_per_atom": 3, "magnetic_order": "antiferromagnetic"}, "notes_on_the_results": {"notes": ["In the calculated order, spins are opposed in all of the V–V pairs at 3.86 Å and in all at 4.00 Å. The real crystal's pattern can be another.", "Spin–orbit coupling is added to the collinear state by second variation. In r²SCAN the spin moments within atomic spheres are V ±1.64 μB.", "The spins lie in the plane at right angles to c. Along c they cost 0.085 meV per magnetic atom more, so K = −0.156 MJ/m³, to within about 0.016 from the k-points and how they are summed.", "In meV per magnetic atom, the energy along a less that along c is made of −0.082 from spin–orbit coupling in second variation with smearing, −0.006 from removing the smearing and +0.003 from the dipolar fields between the atoms (without a sample's shape). Half the change in each element's spin–orbit energy is V −0.009, Pd −0.077, Ga −0.001. That splits what two elements cause together equally between them, and would add up to the first part if second order were exact.", "Orbital moments are means over a site's atoms, projected on orthogonalised (Löwdin) atomic orbitals, in second variation, and positive where parallel to the atom's spin.", "The dipolar part is summed over the spin density of the run without spin–orbit coupling. It leaves out each atom's field on itself, taking an atom to be all the points that lie nearest to it.", "In its projected form, r²SCAN sees the spin density only along the direction that is being tested, so a tilt of the spins away from that direction has no exchange field.", "The finest k-mesh has 1,024 points. The directions' energies are summed on it by tetrahedra, which have no smearing but converge more slowly with the k-mesh. The density, the spin and orbital moments and the elements' shares have a Gaussian smearing of 0.1 eV. The PAW data and the cutoff, of 429 eV, are the defaults of the DFT code."]}, "run_times": {"this_property": ["r²SCAN single point (24 atoms, 128 k-points, spin-polarised): 35 s on 8 vCPUs (Intel Xeon).", "NumPy and SciPy, dipolar sum over the spin density: 10 s on 8 vCPUs (Intel Xeon).", "r²SCAN single point with force-theorem magnetic anisotropy, continued from the converged state, 2 runs (24 atoms, 128 k-points, spin-polarised): 96 s and 5.5 min (1,024-point k-mesh for the non-self-consistent bands) on 8 vCPUs (Intel Xeon).", "Together these used 63 vCPU-minutes."]}}